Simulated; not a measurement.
{"formula": "LaPd7As2", "space_group": "I4/mmm", "property": "relaxed structure and formation energy", "method": {"name": "r²SCAN", "program": "dft", "known_error": "On compounds other than oxides and halides in our tests, it missed measured formation enthalpies by 0.06 eV per atom and volumes by 1.6% on average. Its competing phases and elements may have used any of our builds. Put on one zero, their energies agreed within 0.13 meV per atom in nine of ten, but about one magnetic run in fifty ended in another state."}, "notes": ["A learned potential took the relaxation's first steps, and DFT finished it. No distortion of lower symmetry was looked for, except any that an order of spins or orbitals brings, so the crystal may be unstable against one.", "The hull is built from a list of measured and predicted phases of these elements, in the same method. Most of those were relaxed by a learned potential and then loosely by DFT, which in a few left the potential's cell as it was.", "In our tests the cohesive energies of 22 transition metals missed by 0.4 eV per atom on average, and a compound carries its elements' errors in proportion.", "The states at the Fermi level are averaged over about 0.1 eV.", "A label such as Pd1 counts that element's sites, in the structure's order.", "The formation energy is relative to double hcp La, fcc Pd (ferromagnetic in r²SCAN, unlike the real metal; the moments lower that metal by about 10 meV per Pd atom) and black As (not its usual form).", "Our list of phases has no other structure of this formula, so none was compared."], "values": {"formation_energy_eV_per_atom": -0.552, "energy_above_hull_meV_per_atom": 76, "cohesive_energy_eV_per_atom": 4.39, "band_gap_eV": 0.0, "states_at_fermi_level_per_eV_per_atom": 0.41, "unenhanced_sommerfeld_coefficient_mJ_per_K2_per_mol_of_atoms": 0.96, "density_g_per_cm3": 9.76, "volume_Å3_per_atom": 17.59, "magnetic_order": "none", "dimensions_of_bonding": 3, "is_polar": false, "nearest_neighbours_Å": {"Pd–As": 2.51, "La–Pd": 2.95}, "neighbours": {"La": "12 Pd (4 at 2.95 and 8 at 3.01 Å) [cuboctahedron]", "Pd1": "4 La at 2.95 Å and 8 Pd at 3.01 Å [cuboctahedron]", "Pd2": "4 As at 2.56 Å and 6 Pd (2 at 2.88 and 4 at 2.95 Å) [PdAs₄ tetrahedron]", "Pd3": "2 As at 2.51 Å (112° apart), 7 Pd (1 at 2.88, 4 at 2.95 and 2 at 3.01 Å) and 2 La at 3.01 Å", "As": "8 Pd (4 at 2.51 and 4 at 2.56 Å) [AsPd₈ cube]"}, "lowest_mixture_of_other_formulas": [{"formula": "La2Pd21As6", "space_group": "Fm-3m", "share_of_atoms": 0.669, "formation_energy_eV_per_atom": -0.547, "structure_is_by_analogy": true}, {"formula": "La2Pd8As", "space_group": "Amm2", "share_of_atoms": 0.169, "formation_energy_eV_per_atom": -0.758, "structure_is_by_analogy": true}, {"formula": "LaPd4As2", "space_group": "P4_2/mnm", "share_of_atoms": 0.162, "formation_energy_eV_per_atom": -0.829, "structure_is_from": "Alexandria"}], "energy_above_that_mixture_meV_per_atom": 76}, "structure": {"cell": {"a": 4.172, "c": 20.208}, "sites": [["La", "2a", 0, 0, 0], ["Pd", "2b", 0, 0, 0.5], ["Pd", "4d", 0, 0.5, 0.25], ["Pd", "8g", 0, 0.5, 0.1073], ["As", "4e", 0, 0, 0.3236]], "relaxed_in": "r²SCAN", "before_relaxation": {"source": "a calculated one from the Alexandria database", "space_group": "I4/mmm", "cell": {"a": 4.198, "c": 20.433}, "sites": [["La", "2a", 0, 0, 0], ["Pd", "2b", 0, 0, 0.5], ["Pd", "4d", 0, 0.5, 0.25], ["Pd", "8g", 0, 0.5, 0.107], ["As", "4e", 0, 0, 0.3236]]}}, "notes_on_the_results": {"notes": ["Through its 4 As, Pd2 shares edges with 6 Pd, and corners with 16 Pd (Pd–As–Pd 109 to 178°). Through its 2 As, Pd3 shares an edge with 1 Pd, and corners with 12 Pd (Pd–As–Pd 72 to 178°). That count leaves out La.", "No lower state came from starting with parallel or opposed spins."]}, "run_times": {"relaxation_and_ground_state": ["The learned potential PET-MAD, first guess at the structure, which DFT may not use (10 atoms): 12 s on 4 vCPUs (Intel Xeon).", "r²SCAN single point, 8 runs (10 atoms): from 7 s (243 k-points, light settings) to 20 s (243 k-points, spin-polarised, light settings) on 4 vCPUs, summing to 1.8 min.", "r²SCAN single point, 3 runs (20 atoms, 100 k-points, spin-polarised, light settings): 13 to 14 s each on 16 vCPUs (AMD EPYC), summing to 40 s.", "r²SCAN relaxation (10 atoms, 243 k-points, 5 steps): 8 s on 16 vCPUs (AMD EPYC).", "r²SCAN single point with band energies (10 atoms, 256 k-points, bands at 119 k-points): 9 s on 16 vCPUs (AMD EPYC).", "Together these used 23 vCPU-minutes."]}}